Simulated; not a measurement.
{"formula": "CeEuTe4", "space_group": "P4mm", "property": "band gap", "method": {"name": "HSE06, without phonons or spin–orbit coupling", "program": "dft", "known_error": "In our tests HSE06 left no gap in two magnets that are measured to have one of about 1 eV or more."}, "notes": ["The calculation keeps the crystal's symmetry, so it could miss a gap that needs orbitals or charges to order, or atoms to pair.", "The remaining notes are on the crystal's structure and ground state.", "r²SCAN leaves the 4f electron of trivalent Ce at the Fermi level, which can make an insulator a metal. A partly filled 4f shell has several states in r²SCAN, and a calculation can end in one that is up to 0.1 eV per atom above the lowest. r²SCAN puts Eu's filled 4f levels too high, which narrows the gap of a compound of divalent Eu or closes it, and its volume can be 5% too small.", "r²SCAN+rVV10 can give a metal moments that are too large, or that the real one lacks, and can choose the wrong order."], "caution": "The crystal's structure or ground state is in some doubt; see the notes after the results.", "values": {"band_gap_eV": 0.0}, "structure": {"cell": {"a": 4.46, "c": 9.335}, "sites": [["Ce", "1a", 0, 0, 0], ["Eu", "1b", 0.5, 0.5, 0.4333], ["Te", "1a", 0, 0, 0.3486], ["Te", "1b", 0.5, 0.5, 0.0826], ["Te", "2c", 0.5, 0, 0.7231]], "relaxed_in": "r²SCAN+rVV10", "starting_structure": "a guess, made by putting other elements into another crystal's structure, and relaxing or resizing it with learned potentials"}, "ground_state": {"method": "r²SCAN+rVV10", "program": "dft", "energy_above_hull_meV_per_atom": 0, "band_gap_eV": 0.0, "band_gap_with_spin_orbit_eV": 0.0, "magnetic_order": "ferromagnetic", "kind_of_order_is_decided_in_this_method": false}, "notes_on_the_results": {"notes": ["Neither spin has a gap at the Fermi level in HSE06.", "The remaining notes are on the crystal's structure and ground state.", "The magnetic order is undecided, since the states that were compared may fill their orbitals differently.", "An earlier run with moments ended about 37 meV per atom below the ground state that is given, in a state of the electrons that the final runs didn't find again. So the crystal's energy is probably too high by about that, and the differences between its magnetic orders are in doubt."]}, "run_times": {"this_property": ["HSE06 single point with band energies, 2 runs (6 atoms, 72 k-points, bands at 4 k-points, spin-polarised): 4.2 to 23 min each on 16 vCPUs (Intel Xeon).", "PBEsol+U single point, 2 runs (6 atoms, 16 k-points, spin-polarised): 15 to 30 s each on 4 vCPUs (Intel Xeon).", "PBEsol+U search for the lowest filling of the orbitals (6 atoms, 16 k-points, spin-polarised, light settings): 49 s on 4 vCPUs (Intel Xeon).", "Together these used 7.3 vCPU-hours."]}}